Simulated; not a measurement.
{"fragment": "Al(CH3)BrCl", "formula": "AlCH3BrCl", "face": "D0₂₃-ZrAl₃(110)", "about": "Part of a network of reactions for the thermal atomic layer deposition of ZrAl3 on itself. The slab was cut from the crystal at rev-vdW-DF2's lattice (a = 4.007, c = 17.296 Å), and is 8.6 Å thick, with its lowest 57% of atoms held and Al outermost. In rev-vdW-DF2 it had the lowest surface energy of 26 endings of 5 low-index faces that aren't polar, each in its smallest cell, at chemical potentials midway between those of the film's equilibria with its two neighbouring solids. In rev-vdW-DF2's tests of this slab with Cl, CO and an adatom, a finer k-mesh than the energies' moved an energy of adsorption by up to 0.03 eV (1.9%), a wider cell (where the site was the same) by 0.01 eV (0.7%), and more held layers by 0.05 eV (3.6%), where the percentages are of those energies' mean size. The film is taken to be this form of the crystal, though it may grow in another, or be amorphous.", "method": "Plane-wave PAW DFT. rev-vdW-DF2 made the structures and vibrations, from starts that learned potentials proposed, and r²SCAN+rVV10, optB88-vdW and RPBE are single points on those structures. optB88-vdW is close kin to rev-vdW-DF2, so their agreement shows little, and RPBE has no dispersion, so it binds large fragments too weakly. A star marks what is adsorbed. Each fragment is alone in its cell on a clean face, where a film that grows is crowded and rough. Energies are electronic, with no zero-point energy unless they say so. The slab is Al66Zr18, with its lowest 48 atoms held, in a cell of 1.47 nm² by 25 Å, with a dipole correction. Its k-mesh is 2×2 shifted for structures and 3×3 shifted for energies, which are extrapolated from a Gaussian smearing of 0.2 eV. Each energy had a search for lower electronic states. rev-vdW-DF2's also tested for a magnet, and the other methods have spin only where it found one. Free molecules and solids were relaxed in rev-vdW-DF2 too, in cells and meshes of their own, and each method has one cutoff for them and the slab. Atoms count as bonded within 1.22 times the sum of their covalent radii plus 0.1 Å, and hollows of different stacking aren't told apart. Wavenumbers are with the slab held still, so by the reduced mass the stretch of a bond to one of its atoms is too low, by up to about half where that atom is much the lighter.", "search": "The learned potential PET-MAD relaxed 112 starts, which were made by docking it at random sites. It then tried 64 changes to the lowest. Another learned potential relaxed 144 more starts. DFT relaxed 5 of the proposed structures.", "known_errors": ["Against 9 binding energies of H, O and small molecules on Ru, Rh and Ir, derived from measurements, the mean absolute error was 0.33 eV (29% of the mean size) in rev-vdW-DF2, 0.49 (43%) in r²SCAN+rVV10, 0.33 (29%) in optB88-vdW and 0.29 (25%) in RPBE. In rev-vdW-DF2, all of them were too strong. RPBE's error is mostly that of NH₃ and two alkanes, which it binds too weakly or not at all. In rev-vdW-DF2, 7 differences between them of over 0.2 eV (0.61 on average) were 25% off, and 100% had the right sign. So rev-vdW-DF2 missed our pass mark (0.2 eV and 25%, with differences under 50% off and 85% right in sign). Trends between faces are barely tested. No measured case had a halogen, a precursor or a large ligand, or was on Mo or a compound.", "In all 26 whole reactions that were checked against tabulated enthalpies (of metal halides, carbonyls and RuO₄), all four methods put the way from the gaseous precursor to the film too far uphill, by a mean 1.6 to 1.9 eV a molecule (47% to 57% of the mean size). Their spread doesn't show this error, and how it's shared among the steps is unknown.", "A random 75 early fragments were searched again, about three times as hard and from another seed. In rev-vdW-DF2 that found a state over 0.1 eV lower (3% of a mean formation energy) in 6 of them, by at most 0.8 eV. The larger ones among them had had about 50 to 65 starts on PET-MAD, where later ones have 112."], "first_starts_that_became_something_else_on_PET-MAD": {"Al(CH3)Cl* + Br*": 4, "Al(CH3)* + Br* + Cl*": 1}, "adsorption_energy_eV": {"reaction": "Al(CH3)BrCl(g) → Al(CH3)BrCl*", "rev-vdW-DF2": -1.99, "r²SCAN+rVV10": -2.09, "optB88-vdW": -1.97, "RPBE": -1.15, "range": "0.94 eV, 52% of their mean size (0.12 eV without RPBE)", "signs": "agree"}, "formation_energy_eV": {"reaction": "Al(solid) + HBr(g) + CH4(g) + HCl(g) → Al(CH3)BrCl* + 1.5 H2(g)", "rev-vdW-DF2": -3.51, "r²SCAN+rVV10": -3.64, "optB88-vdW": -3.74, "RPBE": -2.57, "range": "1.17 eV, 35% of their mean size (0.23 eV without RPBE)", "signs": "agree"}, "desorption": {"about": "Whole, by detailed balance with an ideal gas, assuming that every collision sticks with no barrier, on 15 sites a nm². It may react sooner. The adsorbate's atoms vibrate harmonically on a rigid slab, with imaginary modes and those under 50 cm⁻¹ raised to that, which understates the entropy of what is loosely bound.", "°C": [200, 300, 400], "rev-vdW-DF2_zero_point_change_on_adsorbing_eV": -0.0, "free_energy_of_adsorption_at_10_Pa_eV": {"rev-vdW-DF2": [-0.65, -0.38, -0.12], "r²SCAN+rVV10": [-0.76, -0.49, -0.23], "optB88-vdW": [-0.64, -0.37, -0.1], "RPBE": [0.19, 0.46, 0.72]}, "log10_rate_constant_per_s": {"rev-vdW-DF2": [-3.1, 0.4, 2.8], "r²SCAN+rVV10": [-4.3, -0.6, 2.0], "optB88-vdW": [-3.0, 0.5, 2.9], "RPBE": [5.8, 7.8, 9.1], "range": [10.1, 8.4, 7.1], "range_without_RPBE": [1.3, 1.1, 0.9]}}, "in_rev-vdW-DF2": {"bonded": "Al to 4 Al and 1 Zr; Br to 1 Al; Cl to 1 Al", "bonds_to_the_slab_Å": {"Al1–Zr(s)": [2.92], "Al1–Al(s)": [2.98, 3.04, 3.08, 3.11], "Br2–Al(s)": [2.49], "Cl7–Al(s)": [2.35]}, "own_bonds_Å": {"Al1–Br2": 2.64, "Al1–C3": 1.97, "C3–H4": 1.1, "C3–H5": 1.1, "C3–H6": 1.1, "Al1–Cl7": 2.38}, "bader_charge_e": -1.07, "bader_charges_e": {"Al1": 1.33, "Br2": -0.81, "C3": -0.7, "H4": -0.01, "H5": 0.01, "H6": -0.01, "Cl7": -0.88}, "work_function_eV": {"clean": 4.21, "with_it": 4.52}, "d_band_centre_of_the_bonded_atoms_when_clean_eV": 1.24, "largest_move_of_a_slab_atom_Å": 0.15, "wavenumbers_cm-1": "32 48 54 86 104 118 129 136 172 189 213 285 603 637 648 1171 1386 1389 2918 2991 3006", "poses_and_their_eV_above_it_on_the_structures_mesh": [["Al to 4 Al and 1 Zr; Br to 1 Al; Cl to 1 Al", 0.0], ["Al to 2 Al and 1 Zr; Br to 1 Al; Cl to 1 Al", 0.06], ["Al to 4 Al and 1 Zr; Br to 1 Al; Cl to 1 Al", 0.19], ["Al to 3 Al and 1 Zr; Br to 1 Al; C to 1 Al; Cl to 1 Al", 0.27], ["Al to 3 Al and 1 Zr; Br to 1 Al; Cl to 1 Al", 0.27]], "structure_Å": "Al1 0.00 0.00 1.46; Br2 2.40 -0.18 2.54; C3 -1.02 -0.95 2.85; H4 -0.80 -2.03 2.86; H5 -0.78 -0.55 3.84; H6 -2.11 -0.84 2.70; Cl7 -0.31 2.25 2.16; Zr(s) 0.12 -0.11 -1.46; Al(s) 2.58 -0.58 0.09; Al(s) 0.63 -2.62 -0.05; Al(s) -2.49 0.42 -0.35; Al(s) -0.45 2.53 -0.17"}, "run_times": ["a search for a fragment's poses with the learned potential PET-MAD (91 atoms): 577 s on 16 vCPUs (AMD EPYC).", "relaxations with a learned potential, and not DFT (91 atoms): 30 s on one shared H100.", "rev-vdW-DF2 relaxation of a slab, 6 runs (84 to 91 atoms): 34 to 232 s each on 16 vCPUs (AMD EPYC, Intel Xeon).", "rev-vdW-DF2 single point on a slab, with a search for lower electronic states, 4 runs (84 to 91 atoms): 63 to 797 s each on 16 vCPUs (AMD EPYC, Intel Xeon).", "r²SCAN+rVV10 single point on a slab, with a search for lower electronic states, 2 runs (84 to 91 atoms): 99 to 115 s each on 16 vCPUs (AMD EPYC).", "optB88-vdW single point on a slab, with a search for lower electronic states, 2 runs (84 to 91 atoms): 53 to 56 s each on 16 vCPUs (AMD EPYC).", "RPBE single point on a slab, with a search for lower electronic states, 2 runs (84 to 91 atoms): 31 to 52 s each on 16 vCPUs (AMD EPYC, Intel Xeon).", "rev-vdW-DF2 force constants of an adsorbate by finite differences in the DFT code, 2 runs (91 atoms): 213 to 276 s each on 16 vCPUs (AMD EPYC)."]}